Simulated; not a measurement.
{"formula": "ZrNi4Zn3", "space_group": "Pmma", "property": "orbital make-up of the electronic states", "method": {"name": "r²SCAN, with Löwdin's projections of the states", "program": "our DFT code", "known_error": "In our tests on 61 crystals, our DFT code and VASP agreed within 0.05 eV on a centre and 1 point on a share nine times in ten, but another choice of orbitals often changes a share by 10 to 60% of itself, and typically moves a centre by 0.1 eV, or by 0.3 for an early metal's d and 0.7 for a metal's p."}, "notes": ["Our DFT code projects the states on free atoms' orbitals, made orthogonal by Löwdin's method, and our own script averages over energy, so counts and shares are approximate.", "A shell's centre is the mean energy of the middle 80% of its filled states, over all its element's atoms, and its marks are the means around their 10% and 90% points. Its count includes its share of the bonds, so a formally empty shell has one too.", "In our tests against measurement (in arXiv:1505.05245 and arXiv:2007.11150), r²SCAN put the d states of Zn and Cd 1.6 to 3.2 eV too high.", "Energies are from the Fermi level, and states are counted down to −12 eV, or −17 for Zr 4d and Zn 3d. A shell may have gaps between its marks, so its centre is a mean and needn't be a level. Weight in a distant band can pull a mark far out, and the centre too.", "Densities of states are of both spins, and are converged to about 5%, except beside narrow peaks and in dips. Those at the Fermi level are averaged over about 0.1 eV, so beside a steep edge they take in its tail.", "The rest of the states lies in shells that aren't named, such as most elements' outer s, or in no orbital, as between the atoms. Most metals' empty p shells aren't projected on, so their neighbours' counts and shares take in part of that weight."], "structure": {"cell": {"a": 8.425, "b": 5.568, "c": 4.35}, "sites": [["Zr", "2a", 0, 0, 0], ["Ni", "4h", 0, 0.2671, 0.5], ["Ni", "4k", 0.25, 0.2742, 0.1013], ["Zn", "2b", 0, 0.5, 0], ["Zn", "2e", 0.25, 0, 0.5508], ["Zn", "2f", 0.25, 0.5, 0.5979]], "relaxed_in": "r²SCAN", "starting_structure": "a guess, made by putting other elements into a known structure and scaling its cell"}, "values": {"filled_shells": {"Zr 4d": {"electrons_per_atom": 3.5, "centre_eV": -2.84, "lower_mark_eV": -5.9, "upper_mark_eV": -0.7}, "Ni 3d": {"electrons_per_atom": 9.0, "centre_eV": -1.98, "lower_mark_eV": -3.3, "upper_mark_eV": -1.0}, "Zn 3d": {"electrons_per_atom": 10.0, "centre_eV": -7.44, "lower_mark_eV": -7.8, "upper_mark_eV": -6.9}}, "states_at_the_fermi_level_per_eV_per_atom": 0.34, "mean_states_per_eV_per_atom_in_ranges_from_the_fermi_level": {"−1.5 to 0 eV": 1.09, "−0.3 to 0 eV": 0.45, "0 to 0.3 eV": 0.38, "0 to 1.5 eV": 0.46}, "shares_at_the_fermi_level_percent": {"Ni 3d": 51, "Zr 4d": 19, "Zn 3d": 1, "the rest": 29}, "states_at_the_fermi_level_per_eV_per_atom_of_its_element": {"Zr 4d": 0.52, "Ni 3d": 0.35, "Zn 3d": 0.009}}, "ground_state": {"method": "r²SCAN", "program": "our DFT code", "energy_above_hull_meV_per_atom": 51, "magnetic_order": "none"}, "notes_on_the_results": {"notes": ["Within 1.5 eV of the Fermi level the density of states, per eV and atom and averaged over about 0.1 eV, is highest (2.59) at −1.40 eV. It stays above half of that from −2.83 to −1.07 eV, which reaches beyond those 1.5 eV. Within 1.5 eV of the Fermi level it is lowest (0.32) at +1.45 eV."]}, "run_times": {"this_property": ["Our DFT code, r²SCAN single point with density of states (16 atoms, 280 k-points, 1,440-point k-mesh for the density of states): 75 s on 16 vCPUs (Intel Xeon)."]}}